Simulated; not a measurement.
{"defect": "a vacancy of N", "place": "6.2 Å into the GaN from interface 1, GaN(1-100) under SiO₂", "stack": "SiO₂ on GaN(1-100)", "series": ["the N vacancy in a stack of SiO₂ on GaN(1-100), by its depth at interface 1, GaN(1-100) under SiO₂"], "model": "The clean cell has 269 atoms and is 12.7 × 10.4 Å in the plane. It repeats 13 Å of GaN and 12 Å of amorphous SiO₂, with no vacuum. In the plane the GaN has r²SCAN's lattice constant (a = 3.184 Å). The film is one small, fully bonded network of about 2.2 g/cm³, which stands in for the glass. Each face has seven Ga–O and seven N–Si bonds to the film. The cell is one of 48 networks that were annealed by switching bonds under a model of springs, with four H atoms on chosen sorts of site. The learned potential PET-MAD relaxed the lowest, and r²SCAN chose among eight for a low energy, a clean gap, a small field in the channel and a usual density. The cell was aged until 47 anneals and pushes with PET-MAD proposed nothing that r²SCAN put 0.01 eV lower. r²SCAN then relaxed its atoms and its period. A real interface has many local structures, and this is only one.", "method": "Plane-wave PAW DFT in our DFT code, with waves that fade out about a cutoff of 510 eV and end at 561, the one k-point (¼, ¼, ¼) and 0.01 eV of Gaussian smearing. The meta-GGA r²SCAN and the screened hybrid HSE06 each relaxed all the atoms, at a fixed lattice. The learned potential PET-MAD, which knows no charge, relaxed 86 starts near this site and proposed 28 forms. Rough neutral single points, and then the relaxed states' orbitals, suggested which charges could be stable with the Fermi level between about -0.2 and 3.5 eV on HSE06's scale below. No charge past ±4 was tried, nor past ±2 in a cell that differs from the clean one only by an O atom or an added H. r²SCAN relaxed the likeliest forms, and some that were built by rule, with the charge +3, +2, +1, 0, −1, −2, −3 or −4. In each charge that it held, it also relaxed any new form among the lowest two that another learned potential found from those forms and 32 or more distortions. That search had two rounds, whose starts and forms are counted together, repeats included. The second had more and other distortions, and handed up to twice as many forms to r²SCAN. HSE06 relaxed the lowest of them and further starts, with the charge +3, +2, +1, 0, −1 or −2. Each charge's lowest state was then solved again, in every functional, with a free spin and a search for lower electronic states. A charge counts only if it stays at the defect. Its periodic images are removed by this study's own solution of Komsa and Pasquarello's model, with a Gaussian charge and a fitted dipole between layers of calculated permittivity, lined up at the far atoms. As a check, HSE06 relaxed each state again in a cell of twice the area, without that search. A layer's band edges are calculated apart, in the same functional on a k-mesh, and lined up by the potential at its inner atoms. They are the bulk material's, and lack a thin layer's confinement, though a monolayer's are those of the lone sheet. A crystal's have r²SCAN's shift from spin–orbit coupling, which nothing else has, and a glass's lie in the tails of its bands. No energy has vibrations or temperature.", "known_errors": "Against 10 measured levels of dangling bonds at Si and SiC under SiO₂, HSE06 was 0.58 eV off on average (28% of the gap). That failed our check, as it did no better between like cases than predicting no change. On Si its +1/0 levels were on average 0.31 eV too low (28%), and its 0/−1 levels 0.13 eV too high (12%). On SiC those of a C adatom over a second-layer C, which may not be the measured centre, were 2.01 eV too high (62%). On the hollow site, which was tried afterwards, its +1/0 level was 0.43 eV too low (13%), and its 0/−1 level 0.92 eV too high (28%). Against 46 measured levels of main-group defects in bulk crystals, placed in the middle of such stacks' channels, HSE06 gave a value for 43, and was 0.13 eV off on average (7% of the gap). That missed our marks, but beat predicting no change between like cases. Against 24 measured levels of transition metals placed likewise, HSE06 was 0.18 eV off on average (13% of the gap). That passed our check. Against 9 measured levels in insulators, which are less surely assigned, HSE06 gave a value for 7, and was 0.54 eV off on average (8% of the insulator's calculated gap), mostly too low. That missed our marks, but beat predicting no change between like cases. Against 36 measured valence offsets at insulators, HSE06 was 0.73 eV off on average (36% of their size), mostly too low. That missed our marks, but beat predicting no change between like cases. HSE06's isotropic hyperfine couplings were a median of 22% from 9 measured ones. That missed our marks, but beat predicting no change between like cases. A 4×4 k-mesh moved r²SCAN's formation energies of seven defects by up to 0.03 eV (about 1%) in a stack on Si that is 12 Å wide, and a Si vacancy's by 0.18 eV (about 5%) in one of 11 Å. The search for forms had one round unless the method says two, and it can miss a lower one, above all in a glass. After one round, a harder search put some charge over 0.1 eV lower in r²SCAN in 18 of 70 random defects, by 0.55 eV on average (19% of those formation energies) and up to 1.3. After two, a third round did so in 8 of 50 others, by 0.47 eV on average (23% of those formation energies) and up to 1.0. A state with fewer than two unpaired electrons had our DFT code's light search for lower electronic states, and its standard one lowered none of 180 such states. In 139 defects, VASP's r²SCAN levels on the same structures differed by 0.02 eV on average (0.8% of the first layer's HSE06 gap).", "conventions": "Edges, levels and orbitals count from each functional's own valence edge of GaN, where that layer comes nearest to the defect. A formation energy has the Fermi level there, and exchanges atoms with N₂ molecules. Atoms keep their numbers in the clean stack. The near atoms' places count from the defect's centre, with z across the layers. Each is at its periodic image nearest that, so a bond may cross the cell's edge. An IAO charge is an atom's charge in our DFT code's intrinsic atomic orbitals. A distortion includes any shift of whole layers against each other, which so small a cell can exaggerate.", "the_site_in_the_clean_stack_in_HSE06": {"atoms": [{"atom": "N87", "bonds_angstrom": ["Ga 1.944", "Ga 1.953", "Ga 1.957", "Ga 1.959"], "bond_angles_degrees": [107.5, 107.7, 108.8, 110.4, 110.6, 111.8], "iao_charge": -0.85}], "distances_between_its_neighbours_angstrom": [3.15, 3.15, 3.17, 3.2, 3.22, 3.24]}, "band_edges_eV": {"HSE06": {"GaN": {"valence": 0.0, "conduction": 3.21}, "amorphous SiO₂": {"valence": -0.89, "conduction": 6.58}}, "HISS": {"GaN": {"valence": 0.0, "conduction": 4.06}, "amorphous SiO₂": {"valence": -1.15, "conduction": 7.39}}, "TASK": {"GaN": {"valence": 0.0, "conduction": 3.11}, "amorphous SiO₂": {"valence": -0.74, "conduction": 7.75}}, "r²SCAN": {"GaN": {"valence": 0.0, "conduction": 2.36}, "amorphous SiO₂": {"valence": -0.61, "conduction": 5.75}}, "G₀W₀ from HSE06, in the bulk crystal, on HSE06's scale, with no like correction to the defect's levels": {"known_error": "G₀W₀'s edges aren't shown to be better than the hybrids'. It has no vertex terms or vibrations, its gap of Si is 1.41 eV, or 26% over the 1.12 measured at room temperature, and a start from r²SCAN made seven crystals' gaps 6 to 15% narrower.", "GaN": {"valence": -0.8, "conduction": 3.11}}}, "lowest held charges as the Fermi level rises through the gap of GaN": {"HSE06": ["+3", "+1", "0", "−1"], "HISS": ["+3", "+1", "0", "−1"], "TASK": ["+1", "0", "−1"], "r²SCAN": ["+1", "0"]}, "charge_transition_levels": [{"charges": "+3/+2", "eV": {"HSE06": 0.47, "HISS": 0.82, "TASK": 0.06, "r²SCAN": -0.1}, "against GaN": {"in the gap": ["HSE06", "HISS", "TASK"], "under the valence edge": ["r²SCAN"]}, "in_HSE06": {"both_charges_can_be_the_lowest": false, "mass_weighted_distortion_angstrom_root_u": 4.1, "from the edges of GaN, eV": {"over_valence": 0.47, "under_conduction": 2.74}, "from the edges of amorphous SiO₂, eV": {"over_valence": 1.36, "under_conduction": 6.11}, "at the fixed atoms of charge +3": {"vertical_level_eV": 1.41, "relaxation_energy_eV": 0.94}, "at the fixed atoms of charge +2": {"vertical_level_eV": -0.36, "relaxation_energy_eV": 0.83}, "eV in a cell of twice the area": 0.48}}, {"charges": "+3/+1", "eV": {"HSE06": 0.44, "HISS": 0.8, "TASK": -0.01, "r²SCAN": -0.1}, "against GaN": {"in the gap": ["HSE06", "HISS"], "under the valence edge": ["TASK", "r²SCAN"]}, "in_HSE06": {"both_charges_can_be_the_lowest": true, "mass_weighted_distortion_angstrom_root_u": 7.9, "from the edges of GaN, eV": {"over_valence": 0.44, "under_conduction": 2.77}, "from the edges of amorphous SiO₂, eV": {"over_valence": 1.33, "under_conduction": 6.14}, "eV in a cell of twice the area": 0.44}}, {"charges": "+2/+1", "eV": {"HSE06": 0.41, "HISS": 0.79, "TASK": -0.09, "r²SCAN": -0.11}, "against GaN": {"in the gap": ["HSE06", "HISS"], "under the valence edge": ["TASK", "r²SCAN"]}, "in_HSE06": {"both_charges_can_be_the_lowest": false, "mass_weighted_distortion_angstrom_root_u": 3.8, "from the edges of GaN, eV": {"over_valence": 0.41, "under_conduction": 2.81}, "from the edges of amorphous SiO₂, eV": {"over_valence": 1.3, "under_conduction": 6.17}, "at the fixed atoms of charge +2": {"vertical_level_eV": 1.35, "relaxation_energy_eV": 0.94}, "at the fixed atoms of charge +1": {"vertical_level_eV": -0.37, "relaxation_energy_eV": 0.78}, "eV in a cell of twice the area": 0.4}}, {"charges": "+1/0", "eV": {"HSE06": 2.93, "HISS": 3.43, "TASK": 2.52, "r²SCAN": 2.27}, "against GaN": {"in the gap": ["HSE06", "HISS", "TASK", "r²SCAN"]}, "in_HSE06": {"both_charges_can_be_the_lowest": true, "mass_weighted_distortion_angstrom_root_u": 3.2, "from the edges of GaN, eV": {"over_valence": 2.93, "under_conduction": 0.28}, "from the edges of amorphous SiO₂, eV": {"over_valence": 3.82, "under_conduction": 3.65}, "at the fixed atoms of charge +1": {"vertical_level_eV": 3.57, "relaxation_energy_eV": 0.64}, "at the fixed atoms of charge 0": {"vertical_level_eV": 2.16, "relaxation_energy_eV": 0.77}, "eV in a cell of twice the area": 2.94}}, {"charges": "0/−1", "eV": {"HSE06": 3.08, "HISS": 3.57, "TASK": 2.64, "r²SCAN": 2.5}, "against GaN": {"in the gap": ["HSE06", "HISS", "TASK"], "over the conduction edge": ["r²SCAN"]}, "in_HSE06": {"both_charges_can_be_the_lowest": true, "mass_weighted_distortion_angstrom_root_u": 3.2, "from the edges of GaN, eV": {"over_valence": 3.08, "under_conduction": 0.13}, "from the edges of amorphous SiO₂, eV": {"over_valence": 3.97, "under_conduction": 3.5}, "at the fixed atoms of charge 0": {"vertical_level_eV": 3.77, "relaxation_energy_eV": 0.69}, "at the fixed atoms of charge −1": {"vertical_level_eV": 2.32, "relaxation_energy_eV": 0.75}, "eV in a cell of twice the area": 3.1}}], "U = E(q+1) + E(q−1) − 2E(q), in eV, by q": {"+2": {"HSE06": -0.06, "HISS": -0.03, "TASK": -0.15, "r²SCAN": -0.01}, "+1": {"HSE06": 2.53, "HISS": 2.64, "TASK": 2.61, "r²SCAN": 2.38}, "0": {"HSE06": 0.15, "HISS": 0.14, "TASK": 0.12, "r²SCAN": 0.23}}, "charge_states": [{"charge": "+3", "formation_energy_eV": {"HSE06": 0.22, "HISS": -0.51, "r²SCAN": 2.06}, "in_HSE06": {"net_spin_moment_mu_B": 0, "atoms": [{"atom": "Ga69", "bonds_angstrom": {"N52": 1.858, "N88": 1.871, "N71": 1.878}, "bond_angles_degrees": [117.3, 117.7, 120.6], "iao_charge": 0.88, "iao_charge_in_the_clean_stack": 0.85}, {"atom": "Ga85", "bonds_angstrom": {"N76": 1.87, "N98": 1.871, "N67": 1.872}, "bond_angles_degrees": [117.2, 120.0, 120.2], "iao_charge": 0.88, "iao_charge_in_the_clean_stack": 0.85}, {"atom": "Ga78", "bonds_angstrom": {"N64": 1.858, "N96": 1.867, "N80": 1.879}, "bond_angles_degrees": [116.9, 118.9, 120.3], "iao_charge": 0.89, "iao_charge_in_the_clean_stack": 0.86}, {"atom": "Ga99", "bonds_angstrom": {"N119": 1.865, "N128": 1.869, "N100": 1.881}, "bond_angles_degrees": [117.1, 119.4, 120.9], "iao_charge": 0.89, "iao_charge_in_the_clean_stack": 0.85}], "distances_across_the_defect_angstrom": {"Ga69–Ga78": 3.83, "Ga69–Ga85": 3.89, "Ga85–Ga78": 3.89, "Ga69–Ga99": 3.96, "Ga85–Ga99": 4.02, "Ga78–Ga99": 4.07}, "largest_move_of_a_host_atom_angstrom": {"within 5 Å": 0.52, "beyond": 0.18}, "localised_orbitals": [{"eV": 1.28, "spin": "both", "filling": 0.0, "share_on_the_near_atoms": 0.85, "largest_shares": {"Ga69": 0.16, "Ga78": 0.14, "Ga85": 0.12, "Ga99": 0.12}}, {"eV": 3.46, "spin": "both", "filling": 0.0, "share_on_the_near_atoms": 0.52, "largest_shares": {"Ga99": 0.13, "Ga78": 0.11, "N119": 0.05, "Ga131": 0.04}}, {"eV": 3.7, "spin": "both", "filling": 0.0, "share_on_the_near_atoms": 0.45, "largest_shares": {"Ga69": 0.07, "Ga78": 0.06, "Ga99": 0.05, "Ga85": 0.04}}], "included_correction_for_periodic_images_eV": 0.79, "near_atoms_angstrom": {"Ga69": [1.9, 0.79, -1.16], "Ga85": [-0.02, -2.41, -0.07], "Ga78": [-1.93, 0.78, -1.21], "Ga99": [0.05, 0.81, 2.34], "N98": [-0.02, -2.56, 1.8], "N88": [3.13, 0.02, 0.01], "N96": [-3.16, 0.01, -0.04], "N100": [0.0, 2.61, 1.8], "N128": [-1.58, 0.0, 2.77], "N67": [1.58, -2.58, -1.03], "N52": [1.54, 0.01, -2.81], "N80": [-1.59, 2.62, -0.99], "N76": [-1.62, -2.59, -1.02], "N71": [1.57, 2.63, -1.0], "Ga81": [-0.01, 3.23, -0.04], "N64": [-1.58, -0.01, -2.86], "N119": [1.64, 0.03, 2.92]}}, "change of HSE06's formation energy in a cell of twice the area, eV": -0.01}, {"charge": "+2", "formation_energy_eV": {"HSE06": 0.69, "HISS": 0.32, "r²SCAN": 1.96}, "in_HSE06": {"net_spin_moment_mu_B": 1, "atoms": [{"atom": "Ga69", "bonds_angstrom": {"N52": 1.891, "N88": 1.903, "N71": 1.909}, "bond_angles_degrees": [113.2, 113.7, 116.4], "iao_charge": 0.76, "iao_charge_in_the_clean_stack": 0.85}, {"atom": "Ga85", "bonds_angstrom": {"N76": 1.892, "N67": 1.893, "N98": 1.895}, "bond_angles_degrees": [114.3, 116.6, 116.7], "iao_charge": 0.79, "iao_charge_in_the_clean_stack": 0.85}, {"atom": "Ga78", "bonds_angstrom": {"N64": 1.887, "N96": 1.894, "N80": 1.904}, "bond_angles_degrees": [113.7, 115.3, 116.5], "iao_charge": 0.79, "iao_charge_in_the_clean_stack": 0.86}, {"atom": "Ga99", "bonds_angstrom": {"N128": 1.887, "N119": 1.893, "N100": 1.894}, "bond_angles_degrees": [115.3, 116.2, 117.8], "iao_charge": 0.81, "iao_charge_in_the_clean_stack": 0.85}], "distances_across_the_defect_angstrom": {"Ga69–Ga78": 3.47, "Ga69–Ga85": 3.51, "Ga85–Ga78": 3.53, "Ga69–Ga99": 3.61, "Ga85–Ga99": 3.68, "Ga78–Ga99": 3.72}, "largest_move_of_a_host_atom_angstrom": {"within 5 Å": 0.32, "beyond": 0.12}, "hirshfeld_spins": {"Ga69": 0.16, "Ga78": 0.14, "Ga85": 0.13, "Ga99": 0.11}, "hyperfine_couplings_MHz": [{"atom": "Ga69", "isotope": "Ga-69", "isotropic": 81.3, "principal_values": [48.8, 49.0, 146.1]}, {"atom": "Ga78", "isotope": "Ga-69", "isotropic": 53.6, "principal_values": [26.6, 26.7, 107.6]}, {"atom": "Ga85", "isotope": "Ga-69", "isotropic": 13.5, "principal_values": [-10.9, -10.7, 62.0]}, {"atom": "Ga99", "isotope": "Ga-69", "isotropic": 17.6, "principal_values": [-2.1, -1.8, 56.8]}], "localised_orbitals": [{"eV": -0.17, "spin": "up", "filling": 1.0, "share_on_the_near_atoms": 0.8, "largest_shares": {"Ga69": 0.14, "Ga78": 0.12, "Ga85": 0.12, "Ga99": 0.1}}, {"eV": 1.16, "spin": "down", "filling": 0.0, "share_on_the_near_atoms": 0.84, "largest_shares": {"Ga69": 0.15, "Ga78": 0.14, "Ga85": 0.13, "Ga99": 0.12}}, {"eV": 3.19, "spin": "up", "filling": 0.0, "share_on_the_near_atoms": 0.62, "largest_shares": {"Ga99": 0.16, "Ga78": 0.11, "Ga85": 0.06, "N119": 0.05}}, {"eV": 3.28, "spin": "up", "filling": 0.0, "share_on_the_near_atoms": 0.6, "largest_shares": {"Ga85": 0.12, "Ga69": 0.09, "Ga78": 0.08, "Ga99": 0.06}}], "included_correction_for_periodic_images_eV": 0.36, "near_atoms_angstrom": {"Ga69": [1.71, 0.7, -1.05], "Ga85": [-0.02, -2.19, -0.07], "Ga78": [-1.76, 0.7, -1.11], "Ga99": [0.05, 0.74, 2.15], "N98": [-0.02, -2.56, 1.78], "N88": [3.13, 0.01, 0.01], "N96": [-3.16, 0.0, -0.04], "N100": [0.0, 2.6, 1.79], "N128": [-1.58, -0.01, 2.76], "N67": [1.57, -2.58, -1.02], "N52": [1.54, 0.0, -2.8], "N80": [-1.58, 2.59, -0.99], "N71": [1.56, 2.61, -0.99], "N76": [-1.61, -2.59, -1.02], "Ga81": [-0.01, 3.23, -0.05], "N64": [-1.58, -0.01, -2.84], "N119": [1.63, 0.02, 2.9]}}, "change of HSE06's formation energy in a cell of twice the area, eV": 0.01}, {"charge": "+1", "formation_energy_eV": {"HSE06": 1.1, "HISS": 1.1, "r²SCAN": 1.85}, "in_HSE06": {"net_spin_moment_mu_B": 0, "atoms": [{"atom": "Ga69", "bonds_angstrom": {"N52": 1.93, "N88": 1.942, "N71": 1.948}, "bond_angles_degrees": [108.3, 109.1, 111.4], "iao_charge": 0.67, "iao_charge_in_the_clean_stack": 0.85}, {"atom": "Ga85", "bonds_angstrom": {"N67": 1.93, "N76": 1.93, "N98": 1.932}, "bond_angles_degrees": [109.5, 111.4, 111.7], "iao_charge": 0.69, "iao_charge_in_the_clean_stack": 0.85}, {"atom": "Ga78", "bonds_angstrom": {"N64": 1.922, "N96": 1.927, "N80": 1.936}, "bond_angles_degrees": [109.6, 110.8, 111.9], "iao_charge": 0.7, "iao_charge_in_the_clean_stack": 0.86}, {"atom": "Ga99", "bonds_angstrom": {"N128": 1.914, "N100": 1.919, "N119": 1.933}, "bond_angles_degrees": [111.8, 112.0, 113.4], "iao_charge": 0.74, "iao_charge_in_the_clean_stack": 0.85}], "distances_across_the_defect_angstrom": {"Ga69–Ga78": 3.16, "Ga69–Ga85": 3.16, "Ga85–Ga78": 3.19, "Ga69–Ga99": 3.28, "Ga85–Ga99": 3.33, "Ga78–Ga99": 3.4}, "largest_move_of_a_host_atom_angstrom": {"within 5 Å": 0.12, "beyond": 0.05}, "localised_orbitals": [{"eV": -0.19, "spin": "both", "filling": 1.0, "share_on_the_near_atoms": 0.71, "largest_shares": {"Ga69": 0.11, "Ga85": 0.1, "Ga78": 0.1, "Ga99": 0.09}}, {"eV": 3.36, "spin": "both", "filling": 0.0, "share_on_the_near_atoms": 0.69, "largest_shares": {"Ga99": 0.21, "Ga78": 0.12, "Ga85": 0.06, "N119": 0.06}}, {"eV": 3.54, "spin": "both", "filling": 0.0, "share_on_the_near_atoms": 0.58, "largest_shares": {"Ga85": 0.15, "Ga69": 0.1, "Ga78": 0.07, "N98": 0.05}}, {"eV": 3.79, "spin": "both", "filling": 0.0, "share_on_the_near_atoms": 0.68, "largest_shares": {"Ga78": 0.13, "Ga69": 0.12, "Ga99": 0.1, "Ga85": 0.08}}], "included_correction_for_periodic_images_eV": 0.09, "near_atoms_angstrom": {"Ga69": [1.55, 0.63, -0.95], "Ga85": [-0.02, -1.97, -0.07], "Ga78": [-1.61, 0.64, -1.01], "Ga99": [0.04, 0.67, 1.96], "N98": [-0.02, -2.55, 1.77], "N88": [3.12, 0.01, 0.0], "N100": [0.0, 2.59, 1.78], "N96": [-3.14, 0.0, -0.05], "N128": [-1.57, -0.01, 2.73], "N71": [1.55, 2.58, -0.98], "N80": [-1.57, 2.57, -0.98], "N67": [1.56, -2.57, -1.01], "N52": [1.54, 0.0, -2.78], "N76": [-1.59, -2.57, -1.01], "N64": [-1.57, -0.01, -2.82], "Ga81": [-0.01, 3.24, -0.05], "N119": [1.61, 0.02, 2.87]}}, "change of HSE06's formation energy in a cell of twice the area, eV": 0.0}, {"charge": "0", "formation_energy_eV": {"HSE06": 4.03, "HISS": 4.53, "r²SCAN": 4.12}, "in_HSE06": {"net_spin_moment_mu_B": 1, "atoms": [{"atom": "Ga69", "bonds_angstrom": {"N88": 1.956, "N71": 1.962, "N52": 1.995}, "bond_angles_degrees": [103.9, 107.6, 109.8], "iao_charge": 0.63, "iao_charge_in_the_clean_stack": 0.85}, {"atom": "Ga85", "bonds_angstrom": {"N76": 1.953, "N67": 1.962, "N98": 1.972}, "bond_angles_degrees": [105.7, 108.9, 110.3], "iao_charge": 0.63, "iao_charge_in_the_clean_stack": 0.85}, {"atom": "Ga78", "bonds_angstrom": {"N64": 1.946, "N96": 1.949, "N80": 1.994}, "bond_angles_degrees": [105.2, 107.4, 111.2], "iao_charge": 0.62, "iao_charge_in_the_clean_stack": 0.86}, {"atom": "Ga99", "bonds_angstrom": {"N100": 1.952, "N119": 1.983, "N128": 1.987}, "bond_angles_degrees": [106.2, 106.7, 113.5], "iao_charge": 0.6, "iao_charge_in_the_clean_stack": 0.85}], "distances_across_the_defect_angstrom": {"Ga85–Ga78": 2.94, "Ga69–Ga99": 2.98, "Ga69–Ga85": 3.07, "Ga69–Ga78": 3.07, "Ga85–Ga99": 3.25, "Ga78–Ga99": 3.32}, "largest_move_of_a_host_atom_angstrom": {"within 5 Å": 0.15, "beyond": 0.05}, "hirshfeld_spins": {"Ga99": 0.2, "Ga78": 0.13, "Ga85": 0.12, "Ga69": 0.09}, "hyperfine_couplings_MHz": [{"atom": "Ga99", "isotope": "Ga-69", "isotropic": 1343.1, "principal_values": [1290.7, 1294.8, 1443.9]}, {"atom": "Ga78", "isotope": "Ga-69", "isotropic": 739.1, "principal_values": [705.9, 707.5, 804.0]}, {"atom": "Ga85", "isotope": "Ga-69", "isotropic": 564.6, "principal_values": [536.6, 540.3, 616.9]}, {"atom": "Ga69", "isotope": "Ga-69", "isotropic": 158.9, "principal_values": [136.3, 143.0, 197.4]}], "localised_orbitals": [{"eV": 0.05, "spin": "down", "filling": 1.0, "share_on_the_near_atoms": 0.72, "largest_shares": {"Ga69": 0.11, "Ga85": 0.1, "Ga78": 0.1, "Ga99": 0.09}}, {"eV": 2.41, "spin": "up", "filling": 1.0, "share_on_the_near_atoms": 0.82, "largest_shares": {"Ga99": 0.19, "Ga78": 0.13, "Ga85": 0.12, "Ga69": 0.09}}, {"eV": 3.6, "spin": "down", "filling": 0.0, "share_on_the_near_atoms": 0.71, "largest_shares": {"Ga99": 0.16, "Ga78": 0.11, "Ga85": 0.1, "Ga69": 0.09}}, {"eV": 3.93, "spin": "up", "filling": 0.0, "share_on_the_near_atoms": 0.53, "largest_shares": {"Ga85": 0.1, "Ga69": 0.09, "Ga78": 0.08, "Ga99": 0.05}}, {"eV": 4.02, "spin": "down", "filling": 0.0, "share_on_the_near_atoms": 0.46, "largest_shares": {"Ga78": 0.07, "Ga85": 0.07, "Ga69": 0.07, "Ga99": 0.06}}], "included_correction_for_periodic_images_eV": 0.0, "near_atoms_angstrom": {"Ga69": [1.51, 0.64, -0.82], "Ga85": [-0.09, -1.89, -0.14], "Ga78": [-1.55, 0.51, -1.0], "Ga99": [0.16, 0.69, 1.84], "N98": [-0.01, -2.53, 1.73], "N128": [-1.51, 0.02, 2.69], "N80": [-1.56, 2.5, -0.97], "N52": [1.52, 0.01, -2.71], "N67": [1.53, -2.57, -1.0], "N88": [3.16, 0.0, 0.02], "N96": [-3.17, -0.02, -0.06], "N71": [1.56, 2.59, -0.97], "N100": [0.01, 2.63, 1.81], "Ga81": [-0.01, 3.23, -0.04], "N76": [-1.65, -2.64, -1.04], "N64": [-1.61, -0.04, -2.87], "N119": [1.67, 0.03, 2.94]}}, "change of HSE06's formation energy in a cell of twice the area, eV": 0.01, "higher_forms_without_the_electronic_search": {"r²SCAN": [{"eV_higher": 0.07, "net_spin_moment_mu_B": 1}]}}, {"charge": "−1", "formation_energy_eV": {"HSE06": 7.11, "HISS": 8.1, "r²SCAN": 6.62}, "in_HSE06": {"net_spin_moment_mu_B": 0, "atoms": [{"atom": "Ga69", "bonds_angstrom": {"N88": 1.97, "N71": 1.981, "N52": 2.103, "Ga99": 2.685}, "bond_angles_degrees": [95.8, 98.4, 98.8, 103.1, 111.3, 147.7], "iao_charge": 0.56, "iao_charge_in_the_clean_stack": 0.85}, {"atom": "Ga85", "bonds_angstrom": {"N76": 1.983, "N67": 2.008, "N98": 2.023, "Ga78": 2.676}, "bond_angles_degrees": [81.6, 99.8, 107.9, 109.4, 126.8, 127.0], "iao_charge": 0.55, "iao_charge_in_the_clean_stack": 0.85}, {"atom": "Ga78", "bonds_angstrom": {"N96": 1.968, "N64": 1.973, "N80": 2.073, "Ga85": 2.676}, "bond_angles_degrees": [96.8, 98.0, 101.1, 103.0, 110.5, 145.4], "iao_charge": 0.55, "iao_charge_in_the_clean_stack": 0.86}, {"atom": "Ga99", "bonds_angstrom": {"N100": 1.973, "N119": 2.023, "N128": 2.065, "Ga69": 2.685}, "bond_angles_degrees": [96.5, 101.7, 101.9, 102.2, 113.0, 140.9], "iao_charge": 0.52, "iao_charge_in_the_clean_stack": 0.85}], "distances_across_the_defect_angstrom": {"Ga85–Ga78": 2.68, "Ga69–Ga99": 2.69, "Ga69–Ga85": 3.05, "Ga69–Ga78": 3.05, "Ga85–Ga99": 3.21, "Ga78–Ga99": 3.25}, "new_bonds_angstrom": {"Ga69–Ga99": 2.69, "Ga78–Ga85": 2.68}, "largest_move_of_a_host_atom_angstrom": {"within 5 Å": 0.31, "beyond": 0.09}, "localised_orbitals": [{"eV": 2.57, "spin": "both", "filling": 1.0, "share_on_the_near_atoms": 0.83, "largest_shares": {"Ga99": 0.15, "Ga85": 0.13, "Ga78": 0.13, "Ga69": 0.11}}, {"eV": 4.81, "spin": "both", "filling": 0.0, "share_on_the_near_atoms": 0.55, "largest_shares": {"Ga78": 0.1, "Ga85": 0.09, "Ga69": 0.06, "Ga99": 0.06}}], "included_correction_for_periodic_images_eV": 0.08, "near_atoms_angstrom": {"Ga69": [1.51, 0.67, -0.65], "Ga78": [-1.51, 0.37, -0.98], "Ga85": [-0.18, -1.82, -0.19], "Ga99": [0.26, 0.71, 1.73], "N128": [-1.46, 0.03, 2.65], "N98": [-0.01, -2.52, 1.7], "N80": [-1.54, 2.44, -0.96], "N52": [1.5, 0.02, -2.65], "N67": [1.51, -2.56, -0.98], "N96": [-3.2, -0.05, -0.06], "N71": [1.58, 2.62, -0.97], "Ga81": [-0.01, 3.21, -0.03], "N88": [3.22, -0.01, 0.04], "N100": [0.02, 2.67, 1.82], "N64": [-1.64, -0.07, -2.9], "N76": [-1.72, -2.71, -1.08], "N119": [1.71, 0.03, 2.97]}}, "change of HSE06's formation energy in a cell of twice the area, eV": 0.03, "higher_forms_without_the_electronic_search": {"r²SCAN": [{"eV_higher": 0.12, "net_spin_moment_mu_B": 0, "new_bonds_angstrom": {"Ga69–Ga78": 2.64, "Ga85–Ga99": 2.72}}, {"eV_higher": 0.52, "net_spin_moment_mu_B": 0, "new_bonds_angstrom": {"Ga69–Ga85": 2.65, "Ga78–Ga99": 2.7}}]}}], "to_add_to_HSE06's_formation_energies_eV": {"with N from GaN that is in equilibrium with the element Ga": -1.12}, "HSE06's levels beyond that range, without the electronic search, eV": {"−1/−2": 4.24}, "charges_tried_and_not_held": {"r²SCAN": {"−4": "an electron lay in the stack's own empty states, wholly or in part"}}, "agreement_of_the_functionals": {"formation_energies_of_one_sign": "4 of 5"}, "run_times": ["r²SCAN relaxation in our DFT code, 19 runs (268 to 269 atoms): 61 to 534 s each on 16 vCPUs (AMD EPYC).", "search of the defect's forms with the learned potential PET-MAD, 2 runs (268 atoms): 269 to 358 s each on 16 vCPUs (AMD EPYC, Intel Xeon).", "r²SCAN single point with a search for lower states in our DFT code, 5 runs (268 to 269 atoms): 133 to 187 s each on 16 vCPUs (AMD EPYC).", "r²SCAN rough single points on the proposed forms in our DFT code, 8 runs (268 atoms): 47 to 136 s each on 16 vCPUs (AMD EPYC).", "r²SCAN relaxation in our DFT code, 8 runs (268 atoms): 11 to 33 s each on one H200.", "relaxations with a learned potential, and not DFT, 10 runs (268 atoms): 6 to 12 s each on one shared H100.", "r²SCAN single point with a search for lower states in our DFT code (268 atoms): 21 s on one H200.", "r²SCAN relaxation in our DFT code, 4 runs (268 atoms): 21 to 41 s each on one H100.", "HSE06 relaxation in our DFT code, 4 runs (268 to 269 atoms): 283 to 459 s each on 16 vCPUs (AMD EPYC).", "HSE06 single point with a search for lower states in our DFT code, 8 runs (268 to 269 atoms): 41 to 54 s each on one H200.", "HSE06 relaxation in our DFT code, 6 runs (268 to 538 atoms): 28 to 74 s each on one H200.", "HSE06 relaxation in our DFT code (268 atoms): 683 s on 32 vCPUs (AMD EPYC 9755).", "HSE06 single point with a search for lower states in our DFT code, 3 runs (268 atoms): 46 to 47 s each on one H100.", "HSE06 single point with a search for lower states in our DFT code, 3 runs (268 atoms): 1,011 to 1,318 s each on 32 vCPUs (AMD EPYC, AMD EPYC 9755, Intel Xeon).", "HISS single point with a search for lower states in our DFT code, 2 runs (268 atoms): 67 to 72 s each on one H100.", "HISS single point with a search for lower states in our DFT code, 3 runs (268 to 269 atoms): 64 to 75 s each on one H200.", "HISS single point with a search for lower states in our DFT code (268 atoms): 856 s on 32 vCPUs (AMD EPYC).", "TASK single point with a search for lower states in our DFT code, 6 runs (268 to 269 atoms): 138 to 336 s each on 16 vCPUs (AMD EPYC).", "HSE06 relaxation in our DFT code, 2 runs (537 atoms): 37 to 69 s each on one H100."]}